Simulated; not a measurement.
{"formula": "Tl3CuF6", "space_group": "R-3m", "property": "band gap", "method": {"name": "HSE06, without phonons or spin–orbit coupling, but for the values that name the coupling", "program": "dft", "known_error": "In our tests on 44 magnetic insulators of 3d metals, HSE06 missed the measured gap, mostly an edge of absorption, by 0.7 eV on average, and was usually too wide."}, "notes": ["Whether the gap is direct is judged in the zone of the magnetic cell, which is twice as large as the crystal's primitive cell and folds its bands.", "That is with the moments along c, and is only an estimate, since a magnet's band edges may be other states in the two methods.", "The remaining notes are on the crystal's structure and ground state.", "r²SCAN can choose the wrong magnetic order, or give one to a crystal that really has none."], "caution": "The crystal's structure or ground state is in some doubt; see the notes after the results.", "structure": {"cell": {"a": 5.963, "c": 17.211}, "sites": [["Tl", "3a", 0, 0, 0], ["Tl", "6c", 0, 0, 0.2281], ["Cu", "3b", 0, 0, 0.5], ["F", "18h", 0.1539, 0.8461, 0.562]], "relaxed_in": "r²SCAN", "starting_structure": "a calculated one from the Open Quantum Materials Database"}, "values": {"band_gap_eV": 1.75, "gap_type": "direct", "least_direct_gap_eV": 1.75, "band_gap_with_spin_orbit_eV": 1.73}, "ground_state": {"method": "r²SCAN", "program": "dft", "energy_above_hull_meV_per_atom": 56, "band_gap_eV": 0.85, "band_gap_with_spin_orbit_eV": 0.83, "magnetic_order": "antiferromagnetic", "kind_of_order_is_decided_in_this_method": false}, "notes_on_the_results": {"notes": ["The gap with spin–orbit coupling is HSE06's, less the 0.02 eV that the coupling takes from the gap in r²SCAN on this structure.", "The remaining notes are on the crystal's structure and ground state.", "The crystal's relaxation began in space group Fm-3m with 10 atoms in the primitive cell, and didn't keep that symmetry.", "The magnetic order is undecided, since the states that were compared may fill their orbitals differently."]}, "run_times": {"this_property": ["HSE06 single point with band energies (20 atoms, 25 k-points, bands at 3 k-points, spin-polarised): 76 s on 16 vCPUs (Intel Xeon)."]}}